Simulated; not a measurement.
{"formula": "BaAg2Ga", "space_group": "P6_3/mmc", "property": "electric field gradients and quadrupole couplings", "method": {"name": "r²SCAN", "program": "dft", "known_error": "In our tests on 74 crystals, 83 quadrupole couplings of various elements lay typically 10% from the measured ones, and within 25% four times in five, though small ones can be far off."}, "notes": ["The gradients are for atoms at rest. Vzz is the tensor's principal value of largest size. A coupling is the size of eQVzz/h, for the isotope's tabulated quadrupole moment Q (Stone, IAEA, INDC(NDS)-0833, 2021)."], "caution": "Some of these results are doubtful; see the notes after them.", "structure": {"cell": {"a": 4.612, "c": 11.542}, "sites": [["Ba", "2c", "1/3", "2/3", 0.25], ["Ag", "4f", "1/3", "2/3", 0.544], ["Ga", "2a", 0, 0, 0]], "relaxed_in": "r²SCAN", "starting_structure": "a guess, made by putting other elements into a known structure and scaling its cell"}, "values": {"sites": {"Ba": {"Vzz_1e21_V_per_m2": -11.3, "asymmetry": 0.0, "isotope": "137Ba", "quadrupole_coupling_size_MHz": 64.3, "highest_NQR_line_MHz": 32.2}, "Ag": {"Vzz_1e21_V_per_m2": 12.1, "asymmetry": 0.0}, "Ga": {"Vzz_1e21_V_per_m2": 5.03, "asymmetry": 0.0, "Vzz_axis": "along c", "isotope": "69Ga", "quadrupole_coupling_size_MHz": 20.8, "highest_NQR_line_MHz": 10.4}}}, "ground_state": {"method": "r²SCAN", "program": "dft", "energy_above_hull_meV_per_atom": 68, "magnetic_order": "none"}, "notes_on_the_results": {"notes": ["At Ga, a coarser mesh of k-points changes the gradient by 7%.", "By Löwdin's projections, Ga's p orbital along the axis of Vzz holds 0.88 electrons, and the two across it 0.93 each on average. These counts move charge from anions to cations, so they compare only between sites with like neighbours, and to about 0.03 electron. In our tests an imbalance of under 0.2 electron followed the gradient poorly.", "At Ba and Ag, a coarser mesh of k-points may change the gradient by up to a quarter, or by 0.04 × 10²¹ V/m² where it is small.", "The remaining notes are on the crystal's structure and ground state.", "The crystal's relaxation moved far from the starting structure."]}, "run_times": {"this_property": ["r²SCAN single point with electric field gradients (8 atoms, 2,268 k-points): 9 s on 16 vCPUs (AMD EPYC).", "r²SCAN single point with electric field gradients (8 atoms, 1,176 k-points): 25 s on 4 vCPUs (AMD EPYC).", "r²SCAN single point (8 atoms, 605 k-points): 17 s on 4 vCPUs (AMD EPYC).", "Together these used 5.2 vCPU-minutes."]}}